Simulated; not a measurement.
{"formula": "Ti5O8", "space_group": "P1", "property": "band gap", "method": {"name": "HSE06, without phonons or spin–orbit coupling", "program": "dft", "known_error": "In our tests on seven magnetic oxides of Ti or V, HSE06's gap was 0.9 to 2.2 eV wider than the measured one."}, "notes": ["Whether the gap is direct is left open, since the calculated cell is nearly 4 copies of a smaller one, whose bands it folds together.", "HSE06 can hold up moments and open a false gap in a compound that is really a metal, as many with one d electron or a mixed valence are.", "The remaining notes are on the crystal's structure and ground state.", "r²SCAN+U can choose the wrong magnetic order, or give one to a crystal that really has none.", "A U can give moments to a compound with one d electron that really has none, as it does the metal SrVO₃, and VO₂, whose ions really pair."], "caution": "Some of these results are doubtful; see the notes after them.", "values": {"band_gap_eV": 1.47, "gap_type": null, "least_direct_gap_eV": null, "sizes_of_the_largest_moments_within_atomic_spheres_μB": {"Ti": 0.7}}, "structure": {"cell": {"a": 5.59, "b": 9.075, "c": 9.072, "alpha": 68.39, "beta": 85.14, "gamma": 85.25}, "sites": [["Ti", "1a", 0, 0, 0], ["Ti", "1a", 0.0031, 0.2543, 0.2472], ["Ti", "1a", 0.0106, 0.7543, 0.7553], ["Ti", "1a", 0.0938, 0.1703, 0.6344], ["Ti", "1a", 0.0868, 0.8998, 0.405], ["Ti", "1a", 0.0962, 0.6464, 0.1613], ["Ti", "1a", 0.1022, 0.408, 0.8853], ["Ti", "1a", 0.5054, 0.2485, 0.7482], ["Ti", "1a", 0.5005, 0.7516, 0.251], ["Ti", "1a", 0.5008, 0.0134, 0.4935], ["Ti", "1a", 0.5001, 0.5033, 0.0054], ["Ti", "1a", 0.5867, 0.9074, 0.891], ["Ti", "1a", 0.5969, 0.1571, 0.1457], ["Ti", "1a", 0.6083, 0.4223, 0.4002], ["Ti", "1a", 0.6163, 0.6433, 0.6455], ["O", "1a", 0.1546, 0.3452, 0.7178], ["O", "1a", 0.1404, 0.8629, 0.2047], ["O", "1a", 0.1508, 0.9565, 0.5911], ["O", "1a", 0.1493, 0.4538, 0.0951], ["O", "1a", 0.288, 0.0493, 0.8402], ["O", "1a", 0.3097, 0.1089, 0.2886], ["O", "1a", 0.3085, 0.6049, 0.7992], ["O", "1a", 0.3302, 0.5402, 0.3358], ["O", "1a", 0.4342, 0.7143, 0.0454], ["O", "1a", 0.4488, 0.806, 0.4423], ["O", "1a", 0.4568, 0.2097, 0.5361], ["O", "1a", 0.4456, 0.3044, 0.9468], ["O", "1a", 0.6234, 0.4586, 0.5954], ["O", "1a", 0.6432, 0.8583, 0.7001], ["O", "1a", 0.6435, 0.9553, 0.0918], ["O", "1a", 0.6512, 0.3639, 0.1986], ["O", "1a", 0.7935, 0.6101, 0.2799], ["O", "1a", 0.8117, 0.0409, 0.3444], ["O", "1a", 0.8007, 0.1105, 0.7969], ["O", "1a", 0.8122, 0.5449, 0.8497], ["O", "1a", 0.9513, 0.7265, 0.5476], ["O", "1a", 0.934, 0.2831, 0.4443], ["O", "1a", 0.9479, 0.7981, 0.9466], ["O", "1a", 0.9525, 0.2139, 0.0418]], "relaxed_in": "r²SCAN+U (U = 1.4 eV on Ti)", "starting_structure": "a calculated one from the Materials Project"}, "ground_state": {"method": "r²SCAN+U", "program": "dft", "energy_above_hull_meV_per_atom": 30, "band_gap_eV": 0.73, "magnetic_order": "ferrimagnetic", "kind_of_order_is_decided_in_this_method": false}, "notes_on_the_results": {"notes": ["Those differ slightly, which adds to the error of any difference between the runs, and can by itself fail a check.", "HSE06's result is from a start with the d or f orbitals filled another way.", "From the usual start a spin shrank or turned over, and the run ended 1 meV per atom higher, with no atom moved.", "The remaining notes are on the crystal's structure and ground state.", "The magnetic order is undecided, since the lowest states are too close to rank with confidence."]}, "run_times": {"this_property": ["HSE06 single point (39 atoms, 16 k-points, spin-polarised): 65 min on 16 vCPUs (AMD EPYC).", "PBEsol+U single point, 2 runs (39 atoms, 8 k-points, spin-polarised): 32 to 51 s each on 4 vCPUs (AMD EPYC).", "PBEsol+U search for the lowest filling of the orbitals (39 atoms, 8 k-points, spin-polarised, light settings): 14 min on 4 vCPUs (AMD EPYC).", "HSE06 single point (39 atoms, 16 k-points, spin-polarised): 2.8 min on 16 vCPUs (AMD EPYC).", "Together these used 19 vCPU-hours."]}}